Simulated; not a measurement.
{"film": "amorphous InGaZnO₄ of low density (4.75 g/cm³)", "defect": "a proton", "series": "Protons in whole cells of amorphous In–Ga–Zn oxides, from film to film", "method": "Plane-wave PAW DFT in our DFT code, at the one k-point (¼, ¼, ¼) and at the film's own fixed lattice. r²SCAN found the structures, with the middle of a smooth cutoff at 330 eV in the searches and then at 540 eV. HSE06, DD-PBE0 and HISS are single points at those structures, at 510 eV. DD-PBE0 has 1/ε∞ = 0.337 of exact exchange, by the film's calculated ε∞, and HISS is a double range-separated hybrid. An even number of electrons was relaxed without spin, and then tested for a lower magnetic state in r²SCAN, but not in the hybrids. \"HSE06, relaxed\" has each structure converged again in HSE06. The search alone was at the k-point (½, ½, ½). A site is named by the metals about its O in the perfect film. The proton was relaxed from three starts on every O, and from more on the lower ones, with no anneal of the film. The hydride was relaxed in holes throughout the cell, and again about the lowest. A minimum or a hop wasn't kept if its atoms that move over 0.5 Å are 20 or more, and form a chain across the cell, and so join their own images. A glass can relax for good when it's disturbed. So at low or limiting minima the defect was undone and the film relaxed, and any gain of over 0.05 eV was added back there, and at each minimum that is nearer to that film than to the first. That test can miss a gain, so a low site may still owe some of its depth to one. It can also find a gain that a form hadn't taken, which puts that form too high. At −1, H was also searched throughout the cell as a hydroxyl beside two electrons that metals trap, mostly by drawing two metals together as the O between them made way. That search was at (¼, ¼, ¼), and passed over any form whose undoing left the glass itself lower. Each such form has its own correction for images. It had no hops, so how fast it arises is unknown. The table's energies are r²SCAN single points at 540 eV on the search's structures. An O's lowest minimum may also be one that the search for hops came upon, and the low sites were searched hardest. The cell's lowest were relaxed again at 540 eV. A linear fit of ours, of the hybrids' energies to interatomic distances, then picked any further minima of charge +1 that a hybrid might put under the lowest, and up to three of those were converged too. One was passed over if it lay in another relaxed film, or if its own or a neighbour's undoing showed a gain in r²SCAN, or by that fit one of over half its depth in a hybrid. No value is the fit's. A formation energy has the Fermi level at the same method's conduction edge, with the atoms at rest, counts O from ½O₂ and H from ½H₂, and has Kumagai and Oba's correction for a charge's images, as the mean over the cell's converged structures at that charge. The level is the Fermi level at which the lowest forms that were found at the two charges tie, wherever they lie in the cell. It's counted from that edge, so one in the gap is negative. Lengths, charges and harmonic wavenumbers are r²SCAN's. In, Ga and Zn count as bonded to O within 2.65, 2.35 and 2.5 Å, and to H within 2.45, 2.2 and 2.25. A bond to O is broken or made if it passes that by 0.15 Å on both sides.", "film's_making": "The film is modelled by 8 cubic, periodic and stoichiometric cells of 168 atoms, with no surface and no hydrogen of their own. A learned potential cooled each from a melt, at 10 K/ps from 1,900 to 700 K, in a swollen box that it then released, which left it less dense, with wider voids. r²SCAN relaxed the cells to zero pressure, though a cube keeps a shear stress of about 1 GPa, and aged them: it put a vacancy (neutral, and +2) or a proton at each O, or a hydride beside each metal atom, relaxed, undid that and relaxed again, and kept any form that was over 0.04 eV lower with no O–O or metal–metal bond. A wider search can still find lower ones. A sputtered or ALD film isn't made so, and its structure may differ.", "known_errors": "In six cells of different compositions, r²SCAN's search for the proton went on with more starts at every O and about 70% more hops, which lowered the lowest site in one, by 0.06 eV. An anneal by a learned potential, of 32 ps at up to 900 K, then led to a deeper site in two, by 0.12 and 0.18 eV (9 and 15% of the long-range barrier), or in all six, by up to 0.5, if changes that span the cell count. None of those cells was of lowered density. Some of a site's depth in a hybrid may be a gain of the film's that r²SCAN lacks. The remaining tests were of defects at single sites in such films. Forms in five compositions were relaxed again in cells eight times as large, in r²SCAN at the lower cutoff and with no new search. Some bare vacancies then gave their electrons to the band, and fell by 0.4 to 1.5 eV (30% of r²SCAN's gap or more), so the small cell can hold forms that a film wouldn't. They were all three neutral ones whose filled level lay within 0.3 eV of the conduction edge, three of 13 from there to 0.7, and seven of nine at +1 within 0.6, but none of 13 deeper forms. With electrons kept at the defect, 39 levels moved by 0.05 eV (root mean square; 4% of that gap), and 81 formation energies by 0.06, but 20 others, in which more than five atoms move over 0.5 Å, by 0.18 (15%). At the same structures, 16 r²SCAN levels differed in VASP by 0.04 eV, and 40 formation energies by 0.07 (root mean squares; 3 and 5% of the gap). From each method's conduction edge, 29 levels lay on average 0.57 eV higher in r²SCAN than in the RPA with G₀W₀'s edge, and 0.40 higher in HSE06 (19 and 14% of G₀W₀'s gap). DD-PBE0's and HISS's differed from the RPA's by 2 and 5% of it (root mean squares), though their gaps are 17% wider. Those tests were made before the hydroxyl was searched at −1. With about twice the starts its energy stayed within 0.05 eV at 17 of 24 sites, fell at six, by up to 0.3 eV (about 25% of r²SCAN's gap), and rose at one, by 0.4. A site then also starts from the whole cell's other minima, which lowered about one in eight, by a median of 0.3 eV and up to 1.2. Others may be missed by as much. In cells eight times as large, 20 forms with two electrons trapped beside one H were relaxed again too. Five of the nine whose filled level lay over r²SCAN's conduction edge or within 0.3 eV of it gave them to the band, but none of 11 deeper ones. With their electrons kept, their levels moved by 0.05 eV (root mean square; 3% of r²SCAN's gap). With the hydroxyl, 13 r²SCAN levels differed in VASP by 0.02 eV (2% of the gap), and 11 lay on average 0.57 eV over the RPA's, HSE06's 0.36 over, DD-PBE0's 0.04 under and HISS's 0.06 over (19, 12, 1 and 2% of G₀W₀'s gap). The correction for images puts its whole charge at the H, which by a model of two point charges lowers its level by about 0.02 eV.", "lab_check": "We found no measured thermodynamic level or formation energy of this defect in an amorphous film, so those and their trends with composition are unchecked. r²SCAN and HSE06 make H a shallow donor in crystalline ZnO, In₂O₃ and β-Ga₂O₃, as H or muonium is observed to be, while DD-PBE0 and HISS put its (+1/−1) level 0.3 eV under β-Ga₂O₃'s conduction edge. In dense amorphous InGaZnO₄ each method makes the lowest H⁺ stabler than the lowest H⁻ up to the conduction edge, in all eight cells, and in HSE06 no neutral atom was stable at any of 58 sites, as measured carriers and muons imply. A hydroxyl beside two trapped electrons, which was searched after that check, is stabler than the cell's lowest H⁺ at the edge in one of them in DD-PBE0 and HISS, and in none in r²SCAN or HSE06. With no bar set, H⁻'s filled level there (at the 50 or so sites where it stood out from the valence band) was on average 27% shallower in HSE06 than a measured state that grows with H but may be OH's, and 3 to 6% deeper in HISS and DD-PBE0. Five of hydrogen's harmonic wavenumbers in crystalline ZnO and In₂O₃ were 5.3% from measured ones in r²SCAN (root mean square, with the stretches' anharmonicity taken out), which just misses our bar of 5%. HSE06's gap of amorphous InGaZnO₄ is 21% under measured ones, and DD-PBE0's and HISS's are 8 to 9% over.", "cell": {"name": "cell 6", "atoms": "In24 Ga24 Zn24 O96", "side_Å": 13.84, "film's_density_g/cm³": 4.75, "defects_per_cm³": "4e+20"}, "table_in_r²SCAN": {"columns": "the O and its metals; and at its lowest minimum, H's distances to that O and to the next in Å, the furthest move of an atom of the film in Å, and the energy. Energies are in eV, over the table's lowest.", "rows": ["72 In2Zn2 0.966 2.26 0.5 0.65", "73 InGaZn2 1.001 1.64 1.2 0.58", "74 In2Ga 0.975 2.23 1.2 0.84", "75 InGaZn 0.966 2.47 0.5 0.67", "76 Ga2Zn 0.966 3.01 0.3 0.96", "77 In3 0.968 2.37 0.6 1.11", "78 In2Zn2 0.989 1.92 0.7 0.98", "79 InZn2 0.973 2.53 0.3 0.48", "80 In3 1.017 1.58 0.7 0.94", "81 In3Zn 0.996 1.73 0.3 1.86", "82 InGaZn 0.966 2.92 1.8 0.58", "83 InGaZn2 0.970 2.88 0.7 1.21", "84 InGa2Zn 0.970 2.41 0.5 1.19", "85 In2Zn2 0.981 1.98 0.6 1.54", "86 Ga2Zn 1.048 1.49 1.1 0.86", "87 GaZn2 0.967 3.16 0.8 1.04", "88 InGaZn 0.977 2.51 0.2 0.92", "89 InGa2 0.966 2.74 0.8 1.04", "90 InZn2 0.965 3.29 1.0 0.22", "91 InGaZn 0.977 2.32 0.5 0.76", "92 In2Zn 1.011 1.63 0.3 1.38", "93 InGa2 0.970 3.12 0.5 1.78", "94 In2GaZn 0.967 2.55 2.0 0.52", "95 InGaZn 0.976 2.08 0.5 0.53", "96 In3 0.967 2.92 0.2 0.82", "97 InGaZn 1.004 1.57 0.7 1.21", "98 Ga3 0.973 2.33 0.8 0.70", "99 Ga3 1.000 1.69 1.2 0.72", "100 In2GaZn 0.973 2.05 1.6 0.95", "101 In2Ga 0.983 2.23 0.4 1.07", "102 In2GaZn 1.011 1.65 0.4 1.08", "103 In3 1.000 1.77 0.7 0.78", "104 InGa2 0.991 1.85 0.3 0.98", "105 Ga2Zn 1.018 1.68 1.5 0.80", "106 InGaZn 1.001 1.78 0.3 1.11", "107 In2Ga2 1.016 1.58 0.7 1.55", "108 InZn3 0.975 2.17 0.7 1.01", "109 GaZn3 0.979 2.04 0.6 0.84", "110 Zn3 0.967 2.82 2.1 0.44", "111 In2Zn 0.964 3.30 0.5 0.21", "112 InGa2 0.999 1.62 0.3 1.68", "113 GaZn2 0.963 2.82 0.5 0.51", "114 In2Ga 0.972 2.37 0.3 0.57", "115 In2Ga 1.030 1.60 0.5 0.92", "116 InGa2 0.993 1.71 1.0 0.58", "117 In3 0.965 2.97 0.3 1.36", "118 InGaZn 0.977 2.01 1.0 0.93", "119 GaZn2 0.975 2.06 0.6 0.32", "120 In2Zn 0.973 2.36 0.3 0.72", "121 InGa2 0.988 1.72 0.6 1.23", "122 In2Zn2 1.063 1.44 1.0 1.35", "123 In2Zn2 0.967 2.41 0.7 1.03", "124 Ga2Zn 1.022 1.58 2.1 0.47", "125 In2Zn 0.974 2.50 0.7 0.87", "126 InGa2 0.966 2.53 0.5 1.21", "127 Ga2Zn 0.975 2.33 0.4 1.00", "128 InGaZn2 1.024 1.60 0.9 1.37", "129 In2Ga2 1.035 1.57 0.8 1.85", "130 In2Ga 0.972 2.33 0.5 0.42", "131 In2GaZn 0.981 2.07 0.9 1.17", "132 In2Ga 0.969 2.89 1.0 1.51", "133 Ga2Zn 0.968 2.69 0.2 1.34", "134 In3Zn 0.973 2.42 0.6 1.55", "135 In2Ga 0.968 2.88 1.0 0.99", "136 In2Zn 0.964 2.96 0.9 0.52", "137 InGaZn 1.008 1.76 0.6 1.56", "138 In3Zn 1.000 1.72 2.0 0.62", "139 InGaZn 0.973 2.54 0.3 1.59", "140 InGaZn 1.024 1.57 1.6 0.68", "141 Ga2Zn 0.970 2.62 0.3 1.51", "142 In2Zn 0.964 2.94 1.5 0.18", "143 InGa2 0.971 2.23 0.3 0.91", "144 In3Zn 1.005 1.70 1.4 1.02", "145 InGaZn 0.974 2.48 1.1 0.81", "146 Ga2Zn 0.970 2.69 0.3 1.49", "147 InGa2Zn 1.038 1.47 0.7 1.77", "148 Ga2Zn 0.975 2.90 0.3 1.52", "149 GaZn2 0.969 2.16 1.0 1.16", "150 InGaZn 0.969 2.99 0.4 1.21", "151 InGaZn 0.994 1.81 0.3 1.03", "152 InGa2 0.988 1.82 1.6 0.49", "153 InZn2 0.972 2.65 0.4 1.08", "154 InGaZn 0.980 1.96 0.6 0.68", "155 In3Ga 0.980 1.84 0.5 1.02", "156 InGaZn 0.965 2.79 0.9 0.65", "157 In3 0.984 2.04 0.4 0.73", "158 InGa2 1.006 1.73 0.8 1.51", "159 Ga2Zn 0.963 2.77 1.2 0.00", "160 InGaZn2 1.007 1.71 0.5 1.64", "161 Ga2Zn 0.984 1.92 2.1 0.54", "162 Ga2Zn 0.971 2.08 1.3 0.47", "163 InZn3 0.967 2.51 0.7 0.14", "164 In3 0.977 1.99 0.3 0.41", "165 Zn4 0.975 2.22 2.1 0.52", "166 InGaZn 1.060 1.45 2.1 0.55", "167 Ga2Zn 0.964 2.92 0.6 0.71"], "mean_eV": 0.94, "standard_deviation_eV": 0.42, "mean_by_metals_eV": {"InZn2": "0.59 at 3 sites", "In2Zn": "0.65 at 6 sites", "GaZn2": "0.76 at 4 sites", "In3": "0.88 at 7 sites", "Ga2Zn": "0.90 at 13 sites", "In2Ga": "0.90 at 7 sites", "InGaZn": "0.91 at 17 sites", "In2GaZn": "0.93 at 4 sites", "In2Zn2": "1.11 at 5 sites", "InGa2": "1.14 at 10 sites", "InGaZn2": "1.20 at 4 sites", "In3Zn": "1.26 at 4 sites"}}, "cell's_gap_eV": {"r²SCAN": 1.45, "HSE06": 2.57, "DD-PBE0": 4.1, "HISS": 3.4, "HSE06, relaxed": 2.64}, "lowest_at_charge_+1": [{"site": "O 159 (Ga2Zn)", "its_metals_in_the_perfect_film_(and_how_many_O_each_has)": "Ga at 1.85 Å (5 O), Ga at 1.85 Å (4 O), Zn at 2.08 Å (4 O)", "hydrogen_is": "a hydroxyl", "hydrogen": [{"nearest_O_Å": 0.963, "next_O_Å": 2.77, "between_those_O_Å": 2.87, "nearest_O's_metals": "Ga at 1.91 Å (4 O), Ga at 1.94 Å (5 O)", "Bader_charge_e": 0.61}], "H's_wavenumbers_cm⁻¹": [3804, 966, 512], "film's_change": {"furthest_move": "Zn by 1.19 Å", "move_over_0.5_Å": "1 Zn and 1 O", "bonds_broken": "1 Zn–O"}, "atoms_within_3.5_Å_xyz": "H 0.00 0.00 0.00; O -0.33 0.24 0.87; Ga -0.81 2.07 1.15; Ga 0.37 -0.81 2.34; O 1.89 -1.51 1.34; O -0.49 2.85 -0.48; Zn 1.32 2.82 -1.08; O -0.28 -2.59 2.21", "formation_energy_eV": {"r²SCAN": -1.14, "HSE06": -0.97, "DD-PBE0": -0.4, "HISS": -0.76, "HSE06, relaxed": -0.94}}, {"site": "O 163 (InZn3)", "its_metals_in_the_perfect_film_(and_how_many_O_each_has)": "Zn at 1.83 Å (3 O), Zn at 1.98 Å (4 O), Zn at 2.10 Å (4 O), In at 2.43 Å (5 O)", "hydrogen_is": "a hydroxyl", "hydrogen": [{"nearest_O_Å": 0.966, "next_O_Å": 2.51, "between_those_O_Å": 3.13, "nearest_O's_metals": "Zn at 1.94 Å (4 O), Zn at 1.98 Å (4 O)", "Bader_charge_e": 0.59}], "H's_wavenumbers_cm⁻¹": [3742, 961, 497], "film's_change": {"furthest_move": "Zn by 0.70 Å", "move_over_0.5_Å": "2 Zn and 2 O", "bonds_broken": "1 In–O and 2 Zn–O", "bonds_made": "2 Zn–O"}, "atoms_within_3.5_Å_xyz": "H 0.00 0.00 0.00; O 0.03 0.01 0.97; Zn 1.33 1.35 1.49; O -1.64 1.42 -1.27; Zn -1.15 -1.26 1.91; O 1.23 1.36 -1.91; O -2.82 -0.79 0.73; In -2.77 1.31 0.42; O 1.02 3.02 0.30; In -0.12 2.96 -1.42; O -1.95 -1.71 -2.05", "formation_energy_eV": {"r²SCAN": -1.0, "HSE06": -0.86, "DD-PBE0": -0.27, "HISS": -0.56, "HSE06, relaxed": -0.83}}], "lowest_H⁻_at_charge_−1,_from_189_starts": [{"hydrogen_is": "H on metal", "hydrogen": [{"nearest_O_Å": 2.822, "its_metals": "Zn at 1.55 Å (3 O)", "Bader_charge_e": -0.38}], "H's_wavenumbers_cm⁻¹": [1798, 496, 380], "film's_change": {"furthest_move": "O by 0.62 Å", "move_over_0.5_Å": "1 O and 1 Zn", "bonds_made": "1 Zn–O"}, "atoms_within_3.5_Å_xyz": "H 0.00 0.00 0.00; Zn -0.18 0.20 -1.52; O -0.50 -1.85 -2.08; In 1.76 -1.90 -1.48; O 1.56 -0.14 -2.56; O -0.91 -2.67 1.53; O -1.08 1.32 -2.76; In -1.14 -3.04 -0.53", "formation_energy_eV": {"r²SCAN": 0.21, "HSE06": 0.05, "DD-PBE0": -0.53, "HISS": -0.19, "HSE06, relaxed": 0.02}}, {"hydrogen_is": "H on metal", "hydrogen": [{"nearest_O_Å": 2.656, "its_metals": "Zn at 1.63 Å (3 O), Zn at 1.93 Å (4 O)", "Bader_charge_e": -0.43}], "H's_wavenumbers_cm⁻¹": [1483, 799, 610], "film's_change": {"furthest_move": "Zn by 0.69 Å", "move_over_0.5_Å": "1 Zn"}, "atoms_within_3.5_Å_xyz": "H 0.00 0.00 0.00; Zn -0.34 -0.98 1.26; Zn -0.54 1.83 0.29; Zn 2.29 0.35 1.14; O 0.95 1.83 1.67; O -1.62 0.02 2.37; Zn 1.21 1.66 -2.00; O -0.01 0.39 -2.85; O -2.07 1.93 -0.80; O 1.59 -1.11 2.27; O 2.67 1.23 -0.55; O -0.87 -2.84 1.09; O 0.72 3.11 -0.80; Zn -1.70 1.29 -2.61", "formation_energy_eV": {"r²SCAN": 0.55, "HSE06": 0.42, "DD-PBE0": -0.18, "HISS": 0.15, "HSE06, relaxed": 0.39}}], "level_(+1/−1)_with_H⁻_alone_at_−1,_from_the_conduction_edge_eV": {"r²SCAN": 0.68, "HSE06": 0.51, "DD-PBE0": -0.07, "HISS": 0.28, "HSE06, relaxed": 0.48}, "methods_agree_on_its_sign": false, "lowest_hydroxyls_beside_two_trapped_electrons_at_charge_−1,_from_362_starts": [{"hydrogen_is": "a hydroxyl", "hydrogen": [{"nearest_O_Å": 0.965, "next_O_Å": 2.91, "between_those_O_Å": 3.1, "nearest_O's_metals": "Ga at 1.93 Å (3 O), In at 2.21 Å (4 O)", "Bader_charge_e": 0.59}], "trapped_electrons": {"in_a_bond_whose_level_is_mixed_with_r²SCAN's_highest_valence_state,_or_lies_under_it": "In with 4 O (and gains 0.62 e), Ga with 3 O (and gains 0.55 e)", "closest_of_those_metals": "In–Ga at 2.67 Å, against 3.63 in the perfect film"}, "H's_wavenumbers_cm⁻¹": [3784, 972, 468], "film's_change": {"furthest_move": "O by 1.99 Å", "move_over_0.5_Å": "5 O, 3 Zn, 1 Ga and 1 In", "bonds_broken": "1 In–O, 1 Ga–O and 2 Zn–O", "bonds_made": "1 In–O and 3 Zn–O"}, "atoms_within_3.5_Å_xyz": "H 0.00 0.00 0.00; O 0.40 0.03 -0.88; Ga 0.50 -1.66 -1.82; In 1.38 2.00 -1.07; O 1.51 2.31 0.91", "formation_energy_eV": {"r²SCAN": -0.42, "HSE06": -0.69, "DD-PBE0": -1.16, "HISS": -0.76, "HSE06, relaxed": -0.72}, "notes": ["The film doesn't go back once this form is undone, but in r²SCAN stays 0.94 eV over where it began, which could hide a gain of its own."]}, {"hydrogen_is": "a hydroxyl", "hydrogen": [{"nearest_O_Å": 0.971, "next_O_Å": 1.97, "between_those_O_Å": 2.82, "nearest_O's_metals": "Zn at 1.86 Å (3 O), In at 2.27 Å (5 O)", "Bader_charge_e": 0.61}], "trapped_electrons": {"of_the_highest_filled_level": "In with 3 O has 20% (and gains 0.63 e), In with 4 O has 15% (and gains 0.52 e)", "closest_of_those_metals": "In–In at 2.84 Å, against 3.59 in the perfect film"}, "H's_wavenumbers_cm⁻¹": [3602, 909, 678], "film's_change": {"furthest_move": "O by 2.55 Å", "move_over_0.5_Å": "1 O and 1 Zn", "bonds_broken": "2 In–O"}, "atoms_within_3.5_Å_xyz": "H 0.00 0.00 0.00; O 0.51 0.39 -0.72; O -0.81 -1.65 0.70; Zn -0.15 1.27 -2.22; In -1.06 -2.04 -1.46; In 1.94 -0.91 -1.92; O 1.04 -2.56 -1.02; In 0.89 -2.86 1.13", "formation_energy_eV": {"r²SCAN": -0.16, "HSE06": -0.47, "DD-PBE0": -0.96, "HISS": -0.55, "HSE06, relaxed": -0.49}, "notes": ["The film doesn't go back once this form is undone, but in r²SCAN stays 0.94 eV over where it began, which could hide a gain of its own."]}, {"hydrogen_is": "a hydroxyl", "hydrogen": [{"nearest_O_Å": 0.965, "next_O_Å": 2.71, "between_those_O_Å": 2.84, "nearest_O's_metals": "In at 2.12 Å (5 O), In at 2.27 Å (4 O)", "Bader_charge_e": 0.56}], "trapped_electrons": {"of_the_highest_filled_level": "In with 4 O has 19% (and gains 0.54 e), In with 4 O has 18% (and gains 0.55 e)", "closest_of_those_metals": "In–In at 2.84 Å, against 3.42 in the perfect film"}, "H's_wavenumbers_cm⁻¹": [3780, 828, 507], "film's_change": {"furthest_move": "O by 1.59 Å", "move_over_0.5_Å": "3 O", "bonds_broken": "1 In–O"}, "atoms_within_3.5_Å_xyz": "H 0.00 0.00 0.00; O -0.13 -0.08 -0.95; In 1.02 -1.69 -1.73; O -1.94 -1.88 0.31; In -2.28 -0.65 -1.40; O 1.16 -2.93 0.03", "formation_energy_eV": {"r²SCAN": -0.15, "HSE06": -0.42, "DD-PBE0": -0.94, "HISS": -0.57, "HSE06, relaxed": -0.45}}], "that_level_with_the_lower_of_H⁻_and_a_hydroxyl_beside_two_trapped_electrons_eV": {"r²SCAN": 0.36, "HSE06": 0.14, "DD-PBE0": -0.38, "HISS": 0.0, "HSE06, relaxed": 0.11}, "methods_agree_on_that_one's_sign": false, "notes": ["The defect was undone at 56 minima of charge +1, and the film gained under 0.05 eV at each."], "run_times": ["rough r²SCAN relaxations of a search, in our DFT code, 175 runs (168 to 169 atoms): 141 to 4,002 s each on 4 vCPUs (AMD EPYC, Intel Xeon).", "r²SCAN single points at the search's sites, with the search for lower states, in our DFT code, 4 runs (169 atoms): 92 to 139 s each on one H200.", "r²SCAN single points at the search's sites, with the search for lower states, in our DFT code (169 atoms): 20 s on one H100.", "r²SCAN relaxation and single point, in our DFT code, 8 runs (169 atoms): 13 to 20 s each on one H200.", "single points in HSE06, DD-PBE0, HISS, with the search for lower states, in our DFT code, 19 runs (168 to 169 atoms): 40 to 65 s each on one H200.", "HSE06 relaxation and single point, in our DFT code, 8 runs (169 atoms): 26 to 30 s each on one H200.", "r²SCAN relaxation and single point, in our DFT code, 7 runs (168 to 169 atoms): 224 to 1,410 s each on 8 vCPUs (AMD EPYC, Intel Xeon).", "HSE06 relaxation and single point, in our DFT code, 5 runs (168 to 169 atoms): 25 to 30 s each on one H100.", "rough r²SCAN relaxations of a search, in our DFT code (168 atoms): 63 s on 8 vCPUs (AMD EPYC).", "single points in r²SCAN, HSE06, DD-PBE0, HISS, with the search for lower states, in our DFT code (168 atoms): 139 s on one H200.", "single points in HSE06, with the search for lower states, in our DFT code (168 atoms): 41 s on one H200.", "the whole cell's rough r²SCAN force constants, by finite differences, in our DFT code, 16 runs (169 atoms): 142 to 204 s each on one H200.", "r²SCAN saddle search and single point, in our DFT code, 10 runs (169 atoms): 15 to 24 s each on one H200.", "HSE06 saddle search and single point, in our DFT code, 10 runs (169 atoms): 31 to 44 s each on one H200.", "the molecule H₂ in each method, in our DFT code (2 atoms): 55 s on one H200.", "single points in HSE06, DD-PBE0, HISS, with the search for lower states, in our DFT code, 10 runs (169 atoms): 44 to 69 s each on one H100.", "the whole cell's rough r²SCAN force constants, by finite differences, in our DFT code, 7 runs (169 atoms): 157 to 182 s each on one H100.", "r²SCAN saddle search and single point, in our DFT code, 6 runs (169 atoms): 208 to 555 s each on 8 vCPUs (AMD EPYC, Intel Xeon).", "HSE06 saddle search and single point, in our DFT code, 6 runs (169 atoms): 34 to 38 s each on one H100.", "r²SCAN force constants by finite differences, in our DFT code, 8 runs (169 atoms): 13 to 19 s each on one H200.", "r²SCAN force constants by finite differences, in our DFT code, 4 runs (169 atoms): 356 to 1,024 s each on 8 vCPUs (AMD EPYC, Intel Xeon)."]}